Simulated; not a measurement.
{"formula": "Ca5Zn4Ga", "space_group": "P4/mmm", "property": "plasma frequency and Fermi velocity", "method": {"name": "r²SCAN", "program": "The DFT code and BoltzTraP2 26.3.1", "known_error": "In our tests on 28 metals, its plasma frequencies missed the measured ones by 13% in the median and were mostly too high, most of all in the magnets Fe and FeSn, at 1.7 and 2.6 times the measured."}, "notes": ["BoltzTraP2 interpolated the bands from 1368 irreducible k-points. The sums over the Fermi surface are at 300 K, without spin–orbit coupling. The plasma frequency is Drude's, unscreened. All electrons are taken to have one mean free path λ, which isn't calculated. Correlations that make electrons heavier are left out."], "values": {"plasma_frequency_eV": 5.66, "rms_fermi_velocity_1e5_m_per_s": 7.16, "resistivity_times_mean_free_path_1e-16_ohm_m2": 11.7, "lowest_plasma_frequency_eV": 5.27, "highest_plasma_frequency_eV": 5.84, "resistivity_times_mean_free_path_along_best_axis_1e-16_ohm_m2": 11.0, "resistivity_times_mean_free_path_along_worst_axis_1e-16_ohm_m2": 13.6}, "structure": {"cell": {"a": 3.655, "c": 18.264}, "sites": [["Ca", "1a", 0, 0, 0], ["Ca", "2g", 0, 0, 0.2004], ["Ca", "2g", 0, 0, 0.4011], ["Zn", "2h", 0.5, 0.5, 0.099], ["Zn", "2h", 0.5, 0.5, 0.3009], ["Ga", "1d", 0.5, 0.5, 0.5]], "relaxed_in": "r²SCAN", "starting_structure": "a calculated one, made by putting other elements into a structure from the Materials Project or the Crystallography Open Database and relaxing it with the learned potential PET-OMat"}, "ground_state": {"method": "r²SCAN", "program": "dft", "energy_above_hull_meV_per_atom": 41, "magnetic_order": "none"}, "notes_on_the_results": {"notes": ["The plasma frequency is 5.84 eV in the ab plane and 5.27 along c, with a root mean square of 5.66. On their own k-mesh, these sums have 0.58 states per eV and atom at the Fermi level.", "The resistivity times λ is 11.0 × 10⁻¹⁶ Ω m² in the ab plane and 13.6 along c, with a harmonic mean of 11.7."]}, "run_times": {"this_property": ["r²SCAN single point with band energies (10 atoms, 256 k-points, bands at 45 k-points): 19 s on 4 vCPUs (AMD EPYC).", "r²SCAN single point with band energies, 8 runs (10 atoms, 256 k-points): from 12 s (bands at 240 k-points) to 28 s (bands at 1,368 k-points) on 16 vCPUs (AMD EPYC), summing to 2.2 min.", "BoltzTraP2, band interpolation and Boltzmann transport, 5 runs (10 atoms): from 13 s (10 bands, 45 irreducible k-points) to 25 s (10 bands, 1,368 irreducible k-points) on 4 vCPUs (AMD EPYC), summing to 90 s.", "Together these used 42 vCPU-minutes."]}}